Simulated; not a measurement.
{"formula": "Sc2MoB6", "space_group": "P6/mmm", "property": "plasma frequency and Fermi velocity", "method": {"name": "r²SCAN", "program": "The DFT code and BoltzTraP2 26.3.1", "known_error": "In our tests on 28 metals, its plasma frequencies missed the measured ones by 13% in the median and were mostly too high, most of all in the magnets Fe and FeSn, at 1.7 and 2.6 times the measured."}, "notes": ["BoltzTraP2 interpolated the bands from 190 irreducible k-points. The sums over the Fermi surface are at 300 K, without spin–orbit coupling. The plasma frequency is Drude's, unscreened. All electrons are taken to have one mean free path λ, which isn't calculated. Correlations that make electrons heavier are left out."], "caution": "The crystal's structure or ground state is in some doubt; see the notes after the results.", "structure": {"cell": {"a": 5.34, "c": 3.401}, "sites": [["Sc", "2c", "1/3", "2/3", 0], ["Mo", "1a", 0, 0, 0], ["B", "6k", 0.3294, 0, 0.5]], "relaxed_in": "r²SCAN", "starting_structure": "a calculated one from the Alexandria database"}, "values": {"plasma_frequency_eV": 3.63, "rms_fermi_velocity_1e5_m_per_s": 6.1, "resistivity_times_mean_free_path_1e-16_ohm_m2": 23.9, "lowest_plasma_frequency_eV": 3.43, "highest_plasma_frequency_eV": 3.73, "resistivity_times_mean_free_path_along_best_axis_1e-16_ohm_m2": 23.6, "resistivity_times_mean_free_path_along_worst_axis_1e-16_ohm_m2": 24.5}, "ground_state": {"method": "r²SCAN", "program": "dft", "energy_above_hull_meV_per_atom": 46, "magnetic_order": "none"}, "notes_on_the_results": {"notes": ["The plasma frequency is 3.73 eV in the ab plane and 3.43 along c, with a root mean square of 3.63. On their own k-mesh, these sums have 0.13 states per eV and atom at the Fermi level.", "The resistivity times λ is 23.6 × 10⁻¹⁶ Ω m² in the ab plane and 24.5 along c, with a harmonic mean of 23.9.", "The remaining notes are on the crystal's structure and ground state.", "The crystal lies 46 meV per atom above another structure of this formula, one from our own calculations in space group R-3m."]}, "run_times": {"this_property": ["r²SCAN single point with band energies, 2 runs (9 atoms, 768 k-points): 10 s (bands at 96 k-points) and 11 s (bands at 190 k-points) on 4 vCPUs (AMD EPYC).", "r²SCAN single point with band energies (9 atoms, 768 k-points, bands at 320 k-points): 6 s on 16 vCPUs (AMD EPYC).", "BoltzTraP2, band interpolation and Boltzmann transport, 2 runs (9 atoms, 3 bands): 7 s (190 irreducible k-points) and 8 s (96 irreducible k-points) on 4 vCPUs (Intel Xeon).", "Together these used 4.0 vCPU-minutes."]}}